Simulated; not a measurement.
{"property": "binding energies and charge levels of a defect pair", "host": "α-Al₂O₃", "formula": "Al2O3", "space_group": "R-3c", "defect": "La on a site of Al next to Si on a site of Al", "symbol": "La_Al–Si_Al", "method": "The defects' values and the gaps are calculated by DFT, and not measured. The main ones are the hybrid HSE06's, with PBE0's and r²SCAN's beside them where those were obtained. The program is the DFT code, a plane-wave PAW code, at 420 eV, with one mean-value k-point in each supercell. In every functional the cell is held at r²SCAN's lattice, and the host's sites and the distances between them are r²SCAN's. At each charge r²SCAN relaxed many starts in the small cell (sites, bonds made or broken, spins and random moves), and the best of those in the main cell. HSE06 then relaxed the best few at the charges that might be stable, with further starts where a carrier might settle on one atom. PBE0, whose gap is wider, relaxed HSE06's lowest states again. Charged cells have Kumagai and Oba's correction (Phys. Rev. B 89, 195205), by our own code, with the static permittivity. Band edges are the perfect crystal's in the same functional, a hybrid's from a coarse mesh plus r²SCAN's change to a fine one, and they aren't shifted to the measured gap. As a check of the size, r²SCAN's lowest structures were relaxed again in the large cell. There is no spin–orbit coupling, dispersion term or vibrational energy. Each run's spin is collinear and fixed. Open shells with no net spin were tried only on dangling bonds in a covalent crystal, or where some moments had turned over by themselves. Holes on separate anions were mostly tried only with parallel spins, so their net spin is undecided.", "known_error": "Against 60 measured levels of pairs, most of them in Si and none a deep one in an oxide, this method's HSE06 missed by 0.09 eV on average and by at most 0.42, so close levels or spins may be in the wrong order, and 14 of the 60 came out metastable or at or beyond a band's edge. Against 18 measured binding energies HSE06 missed by 0.21 eV on average and by at most 0.74, nearly always binding too strongly. Other functionals' values weren't checked against measurements. Levels in wide-gap oxides and nitrides are probably less sure, since they move with the share of exact exchange. The large cell moved about 95% of r²SCAN's levels and bindings by 0.09 eV or less, though it tends to move a layered host's further. Searching 61 defects again, with three times the random moves, found a lower state in HSE06 for 5 of them, by 0.2 to 0.5 eV, and at 7 of 183 stable charges.", "definitions": "The two parts are nearest neighbours of their kinds of site, and an interstitial lies beside its partner or on an atom beside it. A binding energy is the separate parts' energy less the pair's, so it's positive where they attract. At a fixed charge the parts share it in the cheapest way that their counted states allow, which may leave a hole (h⁺) or an electron (e⁻) to the crystal. At a given Fermi level each has its own stable charge, and electrons come and go at that level. A neutral defect is the lowest of its neutral state and its charged ones with their carriers given to the crystal, at the band's edge or self-trapped. Each charge has the lowest sites, shape and spin that were found for it, so a level may join states on unlike sites. Levels are thermodynamic. Stable charges, structures and unlabelled values are HSE06's. A level at or just beyond an edge is of a localised state, and may lie inside the real gap, above all where HSE06's is too narrow. Another functional's values are for the same charges, from its own valence band, and may lie outside its own gap. They're left out where no such state was obtained in it, or its lowest isn't counted. A state isn't counted if a carrier has over 30% of its weight spread on the far half of the atoms, so shallow, hydrogen-like levels are missing, and such a donor or acceptor shows as charged across the gap. Nor is one in which the host breaks down at an extreme charge, by joining its anions with more holes than the parts bring or by further atoms leaving their sites, though most that have a milder charge's shape do count, as do most pairs with v_O at +2. Such states weren't searched in full. A state's energy is its cell's less the perfect cell's, with its electrons exchanged at the valence band's top and no reservoir for its atoms. Its nearest atoms are in Å from its middle. An atom's moment is the spin in its share of the cell, which can be a neighbour's dangling bond's. A small v is a vacancy.", "notes_with_values_in_HSE06_unless_they_name_another_method": ["Some of these results are doubtful; see the notes after them."], "band_gap_eV": {"HSE06": 8.11, "PBE0": 8.86, "r2SCAN": 7.14}, "binding_energies": {"at_fixed_charge": [{"reaction": "La_Al(+2) + Si_Al(+1) → La_Al–Si_Al(+3)", "binding_eV": {"HSE06": -0.37, "PBE0": -0.36, "r2SCAN": -0.48, "r2SCAN_in_the_large_cell": -0.47}}, {"reaction": "La_Al(+1) + Si_Al(+1) → La_Al–Si_Al(+2)", "binding_eV": {"HSE06": -0.08, "PBE0": -0.08, "r2SCAN": -0.13, "r2SCAN_in_the_large_cell": -0.15}}, {"reaction": "La_Al(0) + Si_Al(+1) → La_Al–Si_Al(+1)", "binding_eV": {"HSE06": 0.23, "PBE0": 0.23, "r2SCAN": 0.24, "r2SCAN_in_the_large_cell": 0.22}}, {"reaction": "La_Al(0) + Si_Al(-1) → La_Al–Si_Al(-1)", "binding_eV": {"HSE06": 0.5, "PBE0": 0.5, "r2SCAN": 0.49, "r2SCAN_in_the_large_cell": 0.55}}, {"reaction": "La_Al(0) + Si_Al(-3) → La_Al–Si_Al(-3)", "binding_eV": {"HSE06": 1.15, "PBE0": 1.14, "r2SCAN": 1.2, "r2SCAN_in_the_large_cell": 1.26}}], "by_fermi_level_in_HSE06": [{"fermi_level": "the valence band's top", "reaction": "La_Al(+2) + Si_Al(+1) → La_Al–Si_Al(+3)", "binding_eV": {"HSE06": -0.37}}, {"fermi_level": "mid-gap", "reaction": "La_Al(0) + Si_Al(+1) → La_Al–Si_Al(+1)", "binding_eV": {"HSE06": 0.23}}, {"fermi_level": "the conduction band's bottom", "reaction": "La_Al(0) + Si_Al(-3) → La_Al–Si_Al(-3)", "binding_eV": {"HSE06": 1.15}}], "between_neutral_defects_in_HSE06": {"binding_eV": {"HSE06": 0.38}, "with_their_carriers_in_the_crystal": []}, "further_apart_in_r2SCAN": {"charge": 1, "about": "Some pairings beyond nearest neighbours, on the nearest pair's kinds of site, each relaxed once at its spin, with no search. A negative energy means that it's bound more strongly.", "pairings": [{"sites_apart_Å": 3.85, "energy_above_the_nearest_pair_eV": {"r2SCAN": 0.39}}]}}, "stable_charges_in_HSE06": [3, 2, 1, -1, -3], "charge_transition_levels": [{"transition": "(+3/+2)", "above_valence_band_eV": {"HSE06": 0.07, "PBE0": 0.46, "r2SCAN": -0.5, "r2SCAN_in_the_large_cell": -0.46}, "below_conduction_band_in_HSE06_eV": 8.04}, {"transition": "(+2/+1)", "above_valence_band_eV": {"HSE06": 0.47, "PBE0": 0.85, "r2SCAN": -0.08, "r2SCAN_in_the_large_cell": -0.09}, "below_conduction_band_in_HSE06_eV": 7.64}, {"transition": "(+1/-1)", "above_valence_band_eV": {"HSE06": 6.91, "PBE0": 7.29, "r2SCAN": 6.16, "r2SCAN_in_the_large_cell": 6.12}, "below_conduction_band_in_HSE06_eV": 1.2}, {"transition": "(-1/-3)", "above_valence_band_eV": {"HSE06": 7.49, "PBE0": 7.88, "r2SCAN": 6.73, "r2SCAN_in_the_large_cell": 6.73}, "below_conduction_band_in_HSE06_eV": 0.61}], "levels_of_metastable_charges_between": [{"transition": "(+1/0)", "above_valence_band_eV": {"HSE06": 7.51, "r2SCAN": 6.62}, "below_conduction_band_in_HSE06_eV": 0.6}, {"transition": "(0/-1)", "above_valence_band_eV": {"HSE06": 6.31, "r2SCAN": 5.7}, "below_conduction_band_in_HSE06_eV": 1.8}, {"transition": "(-1/-2)", "above_valence_band_eV": {"HSE06": 7.62, "r2SCAN": 6.75}, "below_conduction_band_in_HSE06_eV": 0.49}, {"transition": "(-2/-3)", "above_valence_band_eV": {"HSE06": 7.37, "r2SCAN": 6.71}, "below_conduction_band_in_HSE06_eV": 0.74}], "parts_alone": {"La_Al": {"stable_charges_in_HSE06": [2, 1, 0], "charge_transition_levels": [{"transition": "(+2/+1)", "above_valence_band_eV": {"HSE06": 0.36, "PBE0": 0.74, "r2SCAN": -0.15, "r2SCAN_in_the_large_cell": -0.14}, "below_conduction_band_in_HSE06_eV": 7.74}, {"transition": "(+1/0)", "above_valence_band_eV": {"HSE06": 0.78, "PBE0": 1.16, "r2SCAN": 0.3, "r2SCAN_in_the_large_cell": 0.28}, "below_conduction_band_in_HSE06_eV": 7.33}]}, "Si_Al": {"stable_charges_in_HSE06": [1, -1, -2, -3], "charge_transition_levels": [{"transition": "(+1/-1)", "above_valence_band_eV": {"HSE06": 7.04, "PBE0": 7.43, "r2SCAN": 6.29, "r2SCAN_in_the_large_cell": 6.29}, "below_conduction_band_in_HSE06_eV": 1.06}, {"transition": "(-1/-2)", "above_valence_band_eV": {"HSE06": 7.74, "PBE0": 8.12, "r2SCAN": 6.89, "r2SCAN_in_the_large_cell": 6.83}, "below_conduction_band_in_HSE06_eV": 0.37}, {"transition": "(-2/-3)", "above_valence_band_eV": {"HSE06": 7.89, "PBE0": 8.27, "r2SCAN": 7.28, "r2SCAN_in_the_large_cell": 7.34}, "below_conduction_band_in_HSE06_eV": 0.22}], "levels_of_metastable_charges_between": [{"transition": "(+1/0)", "above_valence_band_eV": {"HSE06": 7.66, "r2SCAN": 6.78}, "below_conduction_band_in_HSE06_eV": 0.45}, {"transition": "(0/-1)", "above_valence_band_eV": {"HSE06": 6.43, "r2SCAN": 5.79}, "below_conduction_band_in_HSE06_eV": 1.68}]}}, "states": [{"method": "HSE06", "charge": 3, "stable_for_fermi_levels_eV": [0.0, 0.07], "net_spin_μB": 2, "structure": "One La lies 0.60 Å from a 6-fold site of Al, with 10 O at 2.13 to 2.99 Å. One Si lies on a 6-fold site of Al, with 6 O at 1.79 to 1.86 Å. Those two atoms are 3.15 Å apart. Its largest moments, in μB, are 0.61 on O, 0.56 on O, 0.33 on O and 0.28 on O.", "energy_eV": {"HSE06": -5814.641}, "of_which_Kumagai_Oba_correction_eV": 1.997, "nearest_atoms": ["La 0.02 0.02 1.57", "Si -0.02 -0.02 -1.57", "O -0.71 -1.41 -2.46", "O -0.87 1.27 -2.46", "O 1.53 0.07 -2.46", "O -1.47 -0.05 -0.43", "O 0.75 -1.27 -0.44", "O 0.69 1.27 -0.45", "O -1.12 -1.75 1.82", "O 2.21 -0.23 1.87", "O -0.95 2.00 1.87", "O -0.78 4.09 1.68", "O 3.96 -1.44 1.66"]}, {"method": "HSE06", "charge": 2, "stable_for_fermi_levels_eV": [0.07, 0.47], "net_spin_μB": 1, "structure": "One La lies 0.61 Å from a 6-fold site of Al, with 11 O at 2.13 to 3.03 Å. One Si lies on a 6-fold site of Al, with 6 O at 1.79 to 1.85 Å. Those two atoms are 3.15 Å apart. Its largest moments, in μB, are 0.54 on O and 0.35 on O.", "energy_eV": {"HSE06": -5814.574}, "of_which_Kumagai_Oba_correction_eV": 1.03, "nearest_atoms": ["La 0.04 0.00 1.57", "Si -0.04 0.00 -1.57", "O -0.89 1.30 -2.47", "O -0.73 -1.39 -2.47", "O 1.51 0.10 -2.48", "O -1.49 -0.04 -0.45", "O 0.67 1.29 -0.46", "O 0.74 -1.25 -0.46", "O -1.16 -1.74 1.82", "O -0.99 1.84 1.82", "O 2.22 -0.20 1.86", "O 3.92 -1.40 1.68"], "next_state_found": {"method": "HSE06", "higher_by_eV": {"HSE06": 0.03}, "net_spin_μB": 1, "structure": "One La lies 0.56 Å from a 6-fold site of Al, with 10 O at 2.13 to 3.04 Å. One Si lies on a 6-fold site of Al, with 6 O at 1.74 to 1.86 Å. Those two atoms are 3.89 Å apart. Its largest moments, in μB, are 0.53 on O and 0.36 on O."}}, {"method": "HSE06", "charge": 1, "stable_for_fermi_levels_eV": [0.47, 6.91], "net_spin_μB": 0, "structure": "One La lies 0.61 Å from a 6-fold site of Al, with 9 O at 2.13 to 2.80 Å. One Si lies on a 6-fold site of Al, with 6 O at 1.80 to 1.83 Å. Those two atoms are 3.14 Å apart.", "energy_eV": {"HSE06": -5814.103}, "of_which_Kumagai_Oba_correction_eV": 0.363, "nearest_atoms": ["La 0.00 0.00 1.57", "Si 0.00 0.00 -1.57", "O 1.55 0.10 -2.49", "O -0.86 1.29 -2.49", "O -0.69 -1.39 -2.49", "O 0.69 1.29 -0.47", "O 0.77 -1.25 -0.47", "O -1.47 -0.05 -0.47", "O -1.14 -1.79 1.81", "O 2.12 -0.10 1.81", "O -0.98 1.88 1.81"], "next_state_found": {"method": "HSE06", "higher_by_eV": {"HSE06": 0.08}, "net_spin_μB": 0, "structure": "One La lies 0.57 Å from a 6-fold site of Al, with 9 O at 2.13 to 2.84 Å. One Si lies on a 6-fold site of Al, with 6 O at 1.73 to 1.88 Å. Those two atoms are 3.93 Å apart."}}, {"method": "HSE06", "charge": 0, "stable_for_fermi_levels_eV": null, "net_spin_μB": 1, "structure": "One La lies 0.52 Å from a 6-fold site of Al, with 9 O at 2.09 to 2.97 Å. One Si lies 0.35 Å from a 6-fold site of Al, with 3 O at 1.69 to 1.71 Å. Those two atoms are 2.94 Å apart. Its largest moments, in μB, are 0.49 on Si, 0.11 on O and 0.10 on O.", "energy_eV": {"HSE06": -5806.596}, "of_which_Kumagai_Oba_correction_eV": 0}, {"method": "HSE06", "charge": -1, "stable_for_fermi_levels_eV": [6.91, 7.49], "net_spin_μB": 0, "structure": "One La lies 0.51 Å from a 6-fold site of Al, with 10 O at 2.07 to 3.05 Å. One Si lies between the sites, with 3 O at 1.68 to 1.72 Å. A 6-fold site of Al is empty, 2.72 Å from the La and 1.47 Å from the Si. Those two atoms are 3.54 Å apart.", "energy_eV": {"HSE06": -5800.291}, "of_which_Kumagai_Oba_correction_eV": -0.051, "nearest_atoms": ["La 1.49 0.84 1.12", "Si -0.76 -0.43 -1.30", "O 0.08 0.96 -0.84", "O -2.36 -0.33 -0.71", "O 0.00 -1.87 -0.73", "O 0.53 -0.93 1.61", "O -1.44 0.92 1.60", "O 0.70 2.82 1.52", "O 3.66 0.85 1.52", "O -1.65 -1.80 1.62", "Al -0.73 -0.43 -3.60", "O 2.48 -0.34 -0.77", "O -1.77 -2.05 -2.94", "O -1.61 1.30 -2.94", "Al -0.84 -0.53 2.70", "O 1.17 -0.50 -2.93", "O 2.37 2.31 -0.77"], "next_state_found": {"method": "HSE06", "higher_by_eV": {"HSE06": 0.04}, "net_spin_μB": 0, "structure": "One La lies 0.61 Å from a 6-fold site of Al, with 9 O at 2.14 to 2.94 Å. One Si lies 0.39 Å from a 6-fold site of Al, with 3 O at 1.72 to 1.90 Å. Those two atoms are 2.89 Å apart."}}, {"method": "HSE06", "charge": -2, "stable_for_fermi_levels_eV": null, "net_spin_μB": 1, "structure": "One La lies 0.49 Å from a 6-fold site of Al, with 8 O at 2.06 to 2.94 Å. One Si lies between the sites, with 3 O at 1.81 to 1.94 Å. A 6-fold site of Al is empty, 2.56 Å from the La and 1.09 Å from the Si. Those two atoms are 3.05 Å apart. Its largest moments, in μB, are 0.50 on Si and 0.10 on O.", "energy_eV": {"HSE06": -5792.673}, "of_which_Kumagai_Oba_correction_eV": 0.216}, {"method": "HSE06", "charge": -3, "stable_for_fermi_levels_eV": [7.49, 8.11], "net_spin_μB": 0, "structure": "One La lies 0.52 Å from a 6-fold site of Al, with 8 O at 2.07 to 2.98 Å. One Si lies 0.92 Å from a 6-fold site of Al, with 3 O at 1.90 to 2.07 Å and 1 Al at 2.37 Å. Those two atoms are 2.77 Å apart.", "energy_eV": {"HSE06": -5785.306}, "of_which_Kumagai_Oba_correction_eV": 0.788, "nearest_atoms": ["La 0.96 0.54 0.84", "Si -0.96 -0.54 -0.84", "O -0.12 1.14 -1.09", "O -2.86 -0.47 -0.78", "O -0.18 -2.46 -0.80", "O 0.24 -1.21 1.69", "O 0.40 2.61 1.42", "O 3.23 0.61 1.41", "Al -1.05 -0.62 -3.21", "O 2.16 -0.56 -0.92"], "next_state_found": {"method": "HSE06", "higher_by_eV": {"HSE06": 0.18}, "net_spin_μB": 0, "structure": "One La lies 0.52 Å from a 6-fold site of Al, with 8 O at 2.17 to 3.05 Å and 1 Si at 2.59 Å. One Si lies 0.78 Å from a 6-fold site of Al, with 3 O at 1.78 to 2.25 Å. Those two atoms are 2.59 Å apart. Of the host's other atoms, these have drawn apart: Al–O from 1.97 to 2.57 Å and Al–O from 1.97 to 2.57 Å."}}, {"method": "HSE06", "charge": -4, "stable_for_fermi_levels_eV": null, "net_spin_μB": 1, "structure": "One La lies 0.41 Å from a 6-fold site of Al, with 9 O at 2.09 to 3.11 Å and 1 Si at 2.70 Å. One Si lies between the sites, with 2 O at 1.76 to 1.97 Å. A 6-fold site of Al is empty, 2.54 Å from the La and 1.12 Å from the Si. Those two atoms are 2.70 Å apart. Of the host's other atoms, these have drawn apart: O–Al from 1.97 to 2.58 Å. Its largest moments, in μB, are 0.51 on Si.", "energy_eV": {"HSE06": -5776.792}, "of_which_Kumagai_Oba_correction_eV": 1.747}, {"method": "HSE06", "charge": -5, "stable_for_fermi_levels_eV": null, "net_spin_μB": 0, "structure": "One Si lies 0.97 Å from a 6-fold site of Al, with 2 O at 1.85 to 2.09 Å and 2 Al at 2.26 to 2.31 Å. One La lies 0.41 Å from a 6-fold site of Al, with 8 O at 2.09 to 3.11 Å and 1 Si at 2.61 Å. Those two atoms are 2.61 Å apart. Of the host's other atoms, these have drawn apart: O–Al from 1.97 to 2.84 Å, Al–O from 1.97 to 2.64 Å and Al–O from 1.97 to 2.77 Å.", "energy_eV": {"HSE06": -5768.353}, "of_which_Kumagai_Oba_correction_eV": 2.983}], "search": {"charges_tried": [-5, -4, -3, -2, -1, 0, 1, 2, 3], "r2SCAN_relaxations_in_the_small_cell": 509, "r2SCAN_relaxations_in_the_main_cell": 73, "HSE06_relaxations": 36}, "host_crystal": {"lattice": "relaxed in r²SCAN", "primitive_cell_Å": ["-4.7587 0.0000 0.0000", "2.3794 -4.1212 0.0000", "-2.3794 1.3737 4.3315"], "atoms_Å": ["Al -4.7587 0.0000 1.9243", "Al 0.0000 -2.7474 2.4072", "Al -2.3794 -1.3737 0.2415", "Al -2.3794 -1.3737 4.0901", "O -3.3008 0.0000 3.2487", "O -1.4579 -2.7474 1.0829", "O -3.1083 -2.8586 3.2487", "O -1.6504 0.1112 1.0829", "O -0.7289 -1.2626 3.2487", "O -4.0298 -1.4849 1.0829"], "static_permittivity_in_r2SCAN_xx_yy_zz": [9.3, 9.3, 11.3], "supercells": {"small": {"atoms": 80, "nearest_image_Å": 9.5}, "main": {"atoms": 190, "nearest_image_Å": 12.7, "matrix": [[-2, -3, -1], [0, 2, -1], [3, 0, -1]], "k_point": [0.23, -0.23, -0.25]}, "large": {"atoms": 380, "nearest_image_Å": 16.1}}}, "notes_on_the_results": {"notes_with_values_in_HSE06_unless_they_name_another_method": ["La_Al–Si_Al(-3) has more electrons than such parts usually hold, near the conduction band, so some may be the host's own.", "La_Al–Si_Al(-5) has a state in which atoms of the host have left their sites, which isn't counted, whether the host or a guest holds the further electrons. It would lie under the more positive charges for a Fermi level above 7.99 eV.", "Si_Al(-2) has more electrons than such parts usually hold, near the conduction band, so some may be the host's own.", "Si_Al(-3) has more electrons than such parts usually hold, near the conduction band, so some may be the host's own."]}, "run_times": ["search of many r²SCAN relaxations, four at a time, in the small cell, 12 runs (80 atoms): 472 to 1,284 s each on 16 vCPUs (AMD EPYC, Intel Xeon).", "r²SCAN relaxation, in the main cell, 75 runs: 32 to 251 s each on 8 vCPUs (AMD EPYC, Intel Xeon).", "HSE06 band edges, in the primitive cell (10 atoms): 9 s on 32 vCPUs (AMD EPYC).", "r²SCAN band edges, in the primitive cell, 2 runs (10 atoms): 8 to 29 s each on 32 vCPUs (AMD EPYC).", "HSE06 relaxation, in the main cell, 37 runs: 5 to 20 s each on one H100.", "r²SCAN relaxation, in the large cell: 32 s on 32 vCPUs (AMD EPYC).", "r²SCAN relaxation, in the large cell, 5 runs: 6 to 10 s each on one H100.", "PBE0 relaxation, in the main cell, 6 runs: 5 to 10 s each on one H100.", "PBE0 band edges, in the primitive cell (10 atoms): 10 s on 32 vCPUs (AMD EPYC)."]}